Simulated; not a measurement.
{"reaction": "B(SiH3)Cl2 → BCl2 + SiH3", "what": "Loss of SiH3 from dichloro(silyl)borane as a radical, in the gas", "ligands": {"SiH3": "silyl"}, "about": "Each species is calculated as one uncharged molecule in vacuum, in its lowest form found, whatever its form in a real solid, liquid or vapour. Molecules are chosen to fill series, and some have never been made.", "series": ["Loss of SiH3 from M(SiH3)Cl2 as a radical, in the gas", "Loss of X from BCl2X as a radical, in the gas", "Loss of SiH3 from B(SiH3)Z2 as a radical, in the gas"], "method": {"program": "The DFT code, in Gaussian basis sets, with all electrons and scalar relativity (X2C).", "structures": "Shapes, conformers and spins were searched with the learned potential OrbMol-v2. The lowest few of each spin were then relaxed in PBE0-D3(BJ), which also gave the harmonic vibrations. That used x2c-TZVPPall on C and H, and the energies' basis on other atoms.", "energies": "Single points on those structures, each with a search for lower electronic states, in x2c-TZVPPall (quadruple zeta from K on) with added diffuse functions, and with no counterpoise correction. Open shells are unrestricted, and so is a singlet where that lowers it. Each species has the spin that is lowest in ωB97M-V, which is the main method. ωB97M(2) is a double hybrid.", "CCSD(T)": "On restricted Hartree–Fock orbitals, in x2c-TZVPPall, plus MP2's change on going to x2c-QZVPPall with added diffuse functions. Hf to Hg instead have cc-pwCVTZ-PP and cc-pwCVQZ-PP, with core potentials. The valence is correlated, with any shells just under it, and the rest is frozen. It isn't extrapolated to a complete basis.", "thermal_terms": "An ideal gas at 1 bar, of rigid rotors with PBE0-D3(BJ)'s unscaled harmonic vibrations. The entropy of modes under about 100 cm⁻¹ is damped by Grimme's formula. Only one conformer counts, so entropies and free energies of floppy molecules are rough. All the methods share these terms, and the spin–orbit shift.", "charges_and_bond_orders": "Intrinsic charges and spin populations come from the DFT code's own form of intrinsic atomic orbitals, and bond orders are Wiberg–Mayer indices in similar orbitals.", "spin_orbit_coupling": "Only degenerate radicals' first-order lowering is counted, from their PBE0 orbitals, or for a free atom from the DFT code's built-in PBE atom."}, "check_against_measurements": "This reaction counts as unchecked, as the check had too few cases like it. On 36 measured main-group bond enthalpies (nearly all to H, halogens or alkyls, and none of them to Ga or In), ωB97M-V is off by a mean of 10 kJ/mol (3.1%), and passes the marks that were set beforehand.", "check_of_the_search": "Of 139 random reactions that were searched again, with 2.5 times the effort and other random starts, 0 of 263 species and 2 of 32 saddles came out over 4 kJ/mol lower. The largest fall in a barrier was 41 kJ/mol (13%). The reaction enthalpies moved by a mean of 0.1 kJ/mol (0.04%). That leaves out 1 whose repeat hadn't ended.", "products_less_reactants": {"enthalpy_at_298_K_kJ_per_mol": {"ωB97M-V": 365.9, "PBE0-D3(BJ)": 345.6, "r²SCAN-D4": 327.7, "ωB97M(2)": 361.1, "CCSD(T)": 355.9}, "agreement": "The 5 values agree on its sign. They span 38 kJ/mol, or 10% of ωB97M-V's.", "its_parts_kJ_per_mol": {"ωB97M-V electronic energy": 376.4, "spin–orbit shift": 0.0, "PBE0-D3(BJ) zero-point energy": -13.6, "heating to 298 K": 3.1}, "PBE0-D3(BJ)_entropy_at_298_K_J_per_mol_K": 151, "ωB97M-V_Gibbs_energy_at_1_bar_kJ_per_mol": {"298 K": 321, "500 K": 290, "700 K": 259}, "D3(BJ)_dispersion's_part_of_PBE0's_value_kJ_per_mol": 7.2}, "the_broken_bond_in_PBE0-D3(BJ)": {"ligand": "SiH3", "distances_Å": {"B–Si": 2.019}, "bond_order": 0.97, "relaxed_force_constant_N_per_m": 214, "ligand's_intrinsic_charge_e": 0.13, "ligand's_Bader_charge_e": 0.6, "electronic_energy_to_part_the_unrelaxed_fragments_kJ_per_mol": 361, "their_relaxation_afterwards_kJ_per_mol": {"the rest": -5, "the ligand": -1}}, "ceilings_on_the_rate": {"method": "A rough ceiling, as no path was searched: the equilibrium constant, times the rate at which the two products would rejoin if every collision of hard spheres 5 Å across did so, and at most kT/h. A barrier to rejoining, a change of spin or the need to line up makes the real rate lower, perhaps by powers of ten. It's the forward rate alone, in the high-pressure limit, so a small molecule at a reactor's pressure can be far slower, and a surface far faster. The rates aren't checked against measurements, and an error of 10 kJ/mol changes one 8-fold at 300 °C. The methods share their entropies, whose error can be tenfold too, and isn't in the spread.", "200 °C": {"log10_of_the_rate_per_s": {"ωB97M-V": -22.5, "PBE0-D3(BJ)": -20.3, "r²SCAN-D4": -18.3, "ωB97M(2)": -22.0, "CCSD(T)": -21.4}, "spread_across_methods_in_powers_of_ten": 4.2, "in_ωB97M-V": {"set_by": "the products' parting", "ΔH_kJ_per_mol": 365, "log10_of_the_prefactor_of_exp(−ΔH/RT)_per_s": 17.7}}, "300 °C": {"log10_of_the_rate_per_s": {"ωB97M-V": -15.5, "PBE0-D3(BJ)": -13.7, "r²SCAN-D4": -12.0, "ωB97M(2)": -15.1, "CCSD(T)": -14.6}, "spread_across_methods_in_powers_of_ten": 3.5, "in_ωB97M-V": {"set_by": "the products' parting", "ΔH_kJ_per_mol": 364, "log10_of_the_prefactor_of_exp(−ΔH/RT)_per_s": 17.6}}, "400 °C": {"log10_of_the_rate_per_s": {"ωB97M-V": -10.6, "PBE0-D3(BJ)": -9.0, "r²SCAN-D4": -7.6, "ωB97M(2)": -10.2, "CCSD(T)": -9.8}, "spread_across_methods_in_powers_of_ten": 3.0, "in_ωB97M-V": {"set_by": "the products' parting", "ΔH_kJ_per_mol": 362, "log10_of_the_prefactor_of_exp(−ΔH/RT)_per_s": 17.5}}}, "species": [{"species": "B(SiH3)Cl2", "name": "dichloro(silyl)borane", "formula": "H3BCl2Si", "spin": "singlet", "starts_relaxed": {"by the learned potential": 24, "by DFT, until clearly higher": 3}, "in_PBE0-D3(BJ)": {"bonds_to_the_centre": [{"ligand": "SiH3", "count": 1, "distances_Å": {"B–Si": 2.019}, "bond_order": 0.97, "relaxed_force_constant_N_per_m": 214, "ligand's_intrinsic_charge_e": 0.13}, {"ligand": "Cl", "count": 2, "distances_Å": {"B–Cl": 1.744}, "bond_order": 1.26, "relaxed_force_constant_N_per_m": 341, "ligand's_intrinsic_charge_e": -0.04}], "angles_degrees": {"Cl–B–Cl": [118], "Cl–B–Si": [120, 121]}, "centre's_charge_e": {"intrinsic": -0.05, "Bader": 0.8}, "dipole_moment_D": 0.44, "highest_filled_level_eV": -8.38, "orbital_gap_eV": 6.13, "zero_point_energy_kJ_per_mol": 80.9, "entropy_at_298_K_J_per_mol_K": 337, "strongest_harmonic_infrared_bands_[cm⁻¹,km/mol]": [[856, 277], [950, 237], [2206, 48], [2223, 67], [2232, 85]], "atoms_Å": "B 0.000 0.000 0.000; Si 0.784 -0.738 -1.708; H -0.289 -1.279 -2.582; H 1.451 0.387 -2.418; H 1.789 -1.794 -1.429; Cl -1.540 0.818 -0.021; Cl 0.857 -0.119 1.514"}}, {"species": "BCl2", "name": "boron dichloride", "formula": "BCl2", "spin": "doublet", "⟨S²⟩_in_ωB97M-V": 0.752, "starts_relaxed": {"by the learned potential": 8, "by DFT, until clearly higher": 3}, "in_PBE0-D3(BJ)": {"bonds_to_the_centre": [{"ligand": "Cl", "count": 2, "distances_Å": {"B–Cl": 1.719}, "bond_order": 1.35, "relaxed_force_constant_N_per_m": 373, "ligand's_intrinsic_charge_e": -0.01}], "angles_degrees": {"Cl–B–Cl": [125]}, "centre's_charge_e": {"intrinsic": 0.02, "Bader": 1.42}, "centre's_intrinsic_spin_population": 0.88, "dipole_moment_D": 0.28, "highest_filled_level_eV": -6.45, "orbital_gap_eV": 4.4, "zero_point_energy_kJ_per_mol": 11.9, "entropy_at_298_K_J_per_mol_K": 270, "strongest_harmonic_infrared_bands_[cm⁻¹,km/mol]": [[282, 1], [703, 19], [1008, 388]], "atoms_Å": "B 0.000 0.000 0.000; Cl -1.614 -0.338 0.486; Cl 0.955 -0.980 -1.041"}}, {"species": "SiH3", "name": "silyl radical", "formula": "H3Si", "smiles": "[SiH3]", "spin": "doublet", "⟨S²⟩_in_ωB97M-V": 0.751}], "run_times": ["search over shapes, conformers and spins, with the learned potential OrbMol-v2, 3 runs (3 to 7 atoms): 9 to 24 s each on 4 vCPUs (AMD EPYC, Intel Xeon).", "PBE0-D3(BJ) relaxations and vibrations, in the DFT code, 3 runs (3 to 7 atoms): 9 to 99 s each on 4 vCPUs (AMD EPYC, Intel Xeon).", "single points in four functionals, with PBE0's charges and bond orders, in the DFT code, 3 runs (3 to 7 atoms): 11 to 41 s each on 4 vCPUs (AMD EPYC).", "CCSD(T) in a triple-zeta basis, and MP2 in a quadruple-zeta one, in the DFT code (7 atoms): 20 s on 8 vCPUs (AMD EPYC).", "CCSD(T) in a triple-zeta basis, and MP2 in a quadruple-zeta one, in the DFT code, 2 runs (3 to 4 atoms): 4 to 8 s each on 4 vCPUs (AMD EPYC).", "PBE0-D3(BJ) single points of the two unrelaxed fragments, in the DFT code (3 atoms): 6 s on 4 vCPUs (AMD EPYC)."]}